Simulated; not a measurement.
{"formula": "Ge2Sb2Se5", "space_group": "P-3m1", "property": "shifts of the vibrations at Γ with pressure", "method": {"name": "harmonic modes at Γ, from force constants by displacements in r²SCAN+rVV10, in cells with 1% less and more volume, with the shape and atoms relaxed", "program": "The DFT code, with our own scripts for the modes and their slopes", "known_error": "In our tests on 14 insulators without moments, half of 62 measured slopes, all under 10 cm⁻¹ per GPa, were met within 0.4, and nine in ten within 1.1."}, "notes": ["A Grüneisen parameter is −d ln ν/d ln V, and a slope is that times the frequency over the bulk modulus, both at zero pressure and 0 K.", "A line whose frequency is imaginary or zero is given no shift.", "Under 50 cm⁻¹ neither a Grüneisen parameter nor a slope counts as a value, since a small error in the forces can change them much.", "In our tests, two codes' Grüneisen parameters differed by up to 0.15 for lines above 170 cm⁻¹, and mostly by up to 0.4 for those from 90 to 150, and none under 90 was compared. For a line near 90 cm⁻¹ that pressure softens fast, they were −5.9 and −4.4.", "Polar modes are taken at their transverse frequencies.", "A negative frequency is an imaginary one.", "The values leave out spin–orbit coupling."], "caution": "Some of these results are doubtful; see the notes after them.", "structure": {"cell": {"a": 3.997, "c": 16.174}, "sites": [["Ge", "2d", "1/3", "2/3", 0.0998], ["Sb", "2c", 0, 0, 0.3156], ["Se", "1a", 0, 0, 0], ["Se", "2d", "1/3", "2/3", 0.4114], ["Se", "2d", "1/3", "2/3", 0.8027]], "relaxed_in": "r²SCAN+rVV10", "starting_structure": "a calculated one, made by putting other elements into a structure from the Materials Project or the Crystallography Open Database and relaxing it with the learned potential PET-OMat"}, "values": {"highest_mode_slope_cm-1_per_GPa": null, "highest_mode_gruneisen_parameter": null, "least_gruneisen_parameter_of_modes_from_50_cm-1": null, "modes": [{"frequency_cm-1": -61, "symmetry": "Eu", "allowed_in": "infrared", "gruneisen_parameter": null, "slope_cm-1_per_GPa": null, "kinetic_energy_and_motion": "Ge 50%, Se 43%"}, {"frequency_cm-1": 30, "symmetry": "Eg", "allowed_in": "Raman", "gruneisen_parameter": null, "slope_cm-1_per_GPa": null, "kinetic_energy_and_motion": "Sb 65%, Se 26%"}, {"frequency_cm-1": 53, "symmetry": "A1g", "allowed_in": "Raman", "gruneisen_parameter": null, "slope_cm-1_per_GPa": null, "kinetic_energy_and_motion": "Se 48%, Sb 47%"}, {"frequency_cm-1": 56, "symmetry": "Eu", "allowed_in": "infrared", "gruneisen_parameter": null, "slope_cm-1_per_GPa": null, "kinetic_energy_and_motion": "Sb 44%, Se 29%, Ge 27%"}, {"frequency_cm-1": 79, "symmetry": "Eg", "allowed_in": "Raman", "gruneisen_parameter": null, "slope_cm-1_per_GPa": null, "kinetic_energy_and_motion": "Ge 82%"}, {"frequency_cm-1": 88, "symmetry": "A2u", "allowed_in": "infrared", "gruneisen_parameter": null, "slope_cm-1_per_GPa": null, "kinetic_energy_and_motion": "Se 59%, Sb 22%, Ge 19%"}, {"frequency_cm-1": 102, "symmetry": "Eg", "allowed_in": "Raman", "gruneisen_parameter": null, "slope_cm-1_per_GPa": null, "kinetic_energy_and_motion": "Se 77%, Sb 21%; stretches Sb–Se"}, {"frequency_cm-1": 123, "symmetry": "Eu", "allowed_in": "infrared", "gruneisen_parameter": null, "slope_cm-1_per_GPa": null, "kinetic_energy_and_motion": "Se 81%, Sb 16%; stretches Sb–Se"}, {"frequency_cm-1": 132, "symmetry": "A1g", "allowed_in": "Raman", "gruneisen_parameter": null, "slope_cm-1_per_GPa": null, "kinetic_energy_and_motion": "Se 68%, Ge 27%"}, {"frequency_cm-1": 138, "symmetry": "Eu", "allowed_in": "infrared", "gruneisen_parameter": null, "slope_cm-1_per_GPa": null, "kinetic_energy_and_motion": "Se 98%"}, {"frequency_cm-1": 138, "symmetry": "A2u", "allowed_in": "infrared", "gruneisen_parameter": null, "slope_cm-1_per_GPa": null, "kinetic_energy_and_motion": "Se 50%, Ge 46%"}, {"frequency_cm-1": 140, "symmetry": "Eg", "allowed_in": "Raman", "gruneisen_parameter": null, "slope_cm-1_per_GPa": null, "kinetic_energy_and_motion": "Se 86%; stretches Sb–Se"}, {"frequency_cm-1": 158, "symmetry": "A2u", "allowed_in": "infrared", "gruneisen_parameter": null, "slope_cm-1_per_GPa": null, "kinetic_energy_and_motion": "Se 92%"}, {"frequency_cm-1": 189, "symmetry": "A1g", "allowed_in": "Raman", "gruneisen_parameter": null, "slope_cm-1_per_GPa": null, "kinetic_energy_and_motion": "Ge 67%, Se 33%"}, {"frequency_cm-1": 206, "symmetry": "A2u", "allowed_in": "infrared", "gruneisen_parameter": null, "slope_cm-1_per_GPa": null, "kinetic_energy_and_motion": "Se 49%, Sb 42%; stretches Sb–Se"}, {"frequency_cm-1": 210, "symmetry": "A1g", "allowed_in": "Raman", "gruneisen_parameter": null, "slope_cm-1_per_GPa": null, "kinetic_energy_and_motion": "Se 51%, Sb 48%; stretches Sb–Se"}], "bulk_modulus_GPa": 39, "percent_change_of_axes_for_1_percent_of_volume": {"a": 0.2, "c": 0.61}}, "ground_state": {"method": "r²SCAN+rVV10", "program": "dft", "energy_above_hull_meV_per_atom": 41, "magnetic_order": "none"}, "notes_on_the_results": {"notes": ["An imaginary frequency means that in r²SCAN+rVV10 the crystal would distort along that vibration. Moving the atoms along the vibration at 61i cm⁻¹ would lower the space group to Cm or C2, or further, depending on how its components are combined.", "No shift counts as a value, since the structure is unstable as calculated.", "Its harmonic spectrum, by frozen waves, has a mode of 60i cm⁻¹ at Γ, so the crystal may distort at 0 K, and all of this is for the undistorted structure.", "The remaining notes are on the crystal's structure and ground state.", "In r²SCAN+rVV10, a gap as narrow as this crystal's is often half the real one, or less."]}, "run_times": {"this_property": ["r²SCAN+rVV10 relaxation in a fixed cell, 7 runs (9 atoms, 225 k-points): from 5 s (1 step) to 13 s (4 steps) on 16 vCPUs (AMD EPYC), summing to 64 s.", "r²SCAN+rVV10 finite-difference Γ-point phonons with their ground state, 3 runs (9 atoms, 225 k-points): 55 to 63 s each on 16 vCPUs (AMD EPYC), summing to 2.9 min.", "Together these used 63 vCPU-minutes."]}}